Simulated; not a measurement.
{"formula": "Rb2AgBrCl3", "space_group": "Amm2", "property": "Bader charges", "method": {"name": "r²SCAN+rVV10, with Bader's analysis of the density", "program": "our DFT code", "known_error": "In our tests on over 100 crystals, our DFT code's and VASP's mean charges of an element differed by 0.01 e in the median, and by about 0.3 e at most, in perchlorates, where our DFT code's match a calculation with all the electrons."}, "notes": ["A Bader charge is not an oxidation state: in a salt it's usually smaller, and in an alloy it also counts how the atoms share the space.", "Our own script averages the atoms' charges, and gives any maximum of the density on a bond between two like atoms of a non-metal or metalloid to those atoms.", "The remaining notes are on the crystal's structure and ground state.", "Without a U, the gap in r²SCAN+rVV10 of a compound with moments on an open d shell can be several times too narrow.", "r²SCAN+rVV10 can choose the wrong magnetic order, or give one to a crystal that really has none."], "values": {"mean_charges_e": {"Rb": 0.86, "Ag": 0.72, "Br": -0.54, "Cl": -0.63}, "mean_basin_volumes_Å3": {"Rb": 27.2, "Ag": 22.9, "Br": 39.2, "Cl": 33.1}}, "structure": {"cell": {"a": 4.204, "b": 10.802, "c": 10.275}, "sites": [["Rb", "4d", 0, 0.2394, 0], ["Ag", "2b", 0.5, 0, 0.2535], ["Br", "2b", 0.5, 0, 0.5029], ["Cl", "2b", 0.5, 0, 0.0138], ["Cl", "4e", 0.5, 0.2258, 0.2521]], "relaxed_in": "r²SCAN+rVV10", "starting_structure": "a calculated one from the Open Quantum Materials Database"}, "ground_state": {"method": "r²SCAN+rVV10", "program": "our DFT code", "energy_above_hull_meV_per_atom": 52, "magnetic_order": "antiferromagnetic"}, "notes_on_the_results": {"notes": ["The basins leave out 8% of the cell, where the density is under 0.001 electrons per bohr³."]}, "run_times": {"this_property": ["Our DFT code, r²SCAN+rVV10 single point with Bader charges (14 atoms, 96 k-points, spin-polarised): 85 s on 16 vCPUs (Intel Xeon)."]}}